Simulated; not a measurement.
{"formula": "La3Pt2Ga3", "space_group": "P-62m", "property": "electric field gradients and quadrupole couplings", "method": {"name": "r²SCAN", "program": "dft", "known_error": "These runs use's own PAW data, which differ from the ground state's."}, "notes": ["The gradients are for atoms at rest. Vzz is the tensor's principal value of largest size. A coupling is the size of eQVzz/h, for the isotope's tabulated quadrupole moment Q (Stone, IAEA, INDC(NDS)-0833, 2021).", "Spin–orbit coupling is left out, which can move the gradients at and beside Pt. In our tests it moved some heavy elements' by next to nothing, and Bi's in Bi₂Se₃ by over half.", "We haven't compared a gradient at Pt with measurement, so the known error doesn't cover it."], "caution": "Some of these results are doubtful; see the notes after them.", "structure": {"cell": {"a": 7.471, "c": 3.986}, "sites": [["La", "3f", 0.4029, 0, 0], ["Pt", "2d", "1/3", "2/3", 0.5], ["Ga", "3g", 0.7765, 0, 0.5]], "relaxed_in": "r²SCAN", "starting_structure": "a guess, made by putting other elements into a known structure and scaling its cell"}, "values": {"sites": {"La": {"Vzz_1e21_V_per_m2": -7.18, "asymmetry": 0.22, "isotope": "139La", "quadrupole_coupling_size_MHz": 35.7, "highest_NQR_line_MHz": 7.62}, "Pt": {"Vzz_1e21_V_per_m2": 30.9, "asymmetry": 0.0, "Vzz_axis": "along c"}, "Ga": {"Vzz_1e21_V_per_m2": -4.8, "asymmetry": 0.17, "isotope": "69Ga", "quadrupole_coupling_size_MHz": 19.8, "highest_NQR_line_MHz": 9.97}}}, "ground_state": {"method": "r²SCAN", "program": "dft", "energy_above_hull_meV_per_atom": 160, "magnetic_order": "none"}, "notes_on_the_results": {"notes": ["By Löwdin's projections in the DFT code, Pt's d orbitals hold 8.99 electrons, and dxy + dx²−y² − (dxz + dyz)/2 − dz² is +0.04, with z along the axis of Vzz. These counts move charge from anions to cations, so they compare only between sites with like neighbours, and to about 0.03 electron. A positive imbalance makes Vzz more positive, but uneven p orbitals, which aren't counted, often outweigh it.", "The gradient at Pt is what is left of large parts that cancel.", "At La and Ga, a coarser mesh of k-points may change the gradient by up to a quarter, or by 0.04 × 10²¹ V/m² where it is small.", "The remaining notes are on the crystal's structure and ground state.", "Started from a learned potential's guess instead, DFT relaxes the crystal into another form, with space group P-62m and 25.42 Å³ per atom, which is 17 meV per atom lower, and which the energy above the hull doesn't count."]}, "run_times": {"this_property": ["r²SCAN single point with electric field gradients (8 atoms, 2,541 k-points): 2.0 min on 4 vCPUs (Intel Xeon).", "r²SCAN single point with electric field gradients on a coarser k-mesh as a check (8 atoms, 1,296 k-points): 32 s on 4 vCPUs (Intel Xeon).", "r²SCAN single point (8 atoms, 637 k-points): 37 s on 4 vCPUs (AMD EPYC).", "Together these used 13 vCPU-minutes."]}}